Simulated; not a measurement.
{"material": "amorphous SiO₂/largely crystalline HfO₂ with an oxide layer of 50% Ce and 50% W", "family": "dipole layers between amorphous silica and largely crystalline hafnia", "design": {"dopant": "Ce", "codopant": "W", "share": 50}, "added_cations_1e14_per_cm2": {"Ce": 3.63, "W": 3.63}, "method": "Learned potentials made this structure. NEP89 quenched the two films, and PET-MAD relaxed them, and then, with every mass set to 25 u, melted the middle of the stack at 5000 K, held it at 3200 K for 4.5 ps, cooled it to 1400 K in 9 ps and then to 100 K, and relaxed it. r²SCAN at 500 eV (PAW, Γ point, dipole correction) then relaxed it for up to 12 steps, towards 0.12 eV/Å. Atoms tagged 0 stayed where the potentials put them, and those tagged 2 moved as one body. The undoped stacks' and crystalline oxides' values were calculated beforehand in the DFT code, with the same PAW files. A threshold shift is the vacuum step of a blank, which is the same stack with a layer of HfO₂, less this stack's.", "check_against_measurements": "This method missed its check: for six elements, differences between mean shifts were 0.32 V off, where 0.25 was allowed and predicting no change gives 0.44. That supports a large change's direction, and not its size. The other quantities are unchecked. No measured shift was compared for Ce. No measured shift was compared for W.", "limits": "There is no silicon channel, gate metal or fixed charge, and the layer was put at the interface by hand. The potentials have no explicit long-range electrostatics. PET-MAD's energies favour large dipoles more than r²SCAN's do, so it probably exaggerates differences between layers. The slab's free faces can set its gap. The melt's height is fixed by an assumed volume for each oxide, which the added thickness mostly repeats.", "note": "This is one small glass. Its step scatters from glass to glass by 0.6 to 1.2 V, depending on the layer, so only the mean of many is a prediction. A state's shares are as the DFT code divides it among the atoms, and another division would give other shares.", "zero_of_the_shifts": "The blank only adds HfO₂ to HfO₂, which should shift nothing, yet its vacuum step lies 0.26 ± 0.05 V from that of the stack with no layer, for an unknown cause. So the zero of these shifts is unsure by about that much, and those from the blank were mostly more negative than the measured ones.", "threshold_shift_of_all_cells_V": {"mean": -0.465, "standard_error": 0.059, "cells": 124, "mean_from_the_stack_with_no_layer": -0.196}, "r2SCAN": {"vacuum_step_hafnia_less_silica_eV": -0.785, "slab_gap_eV": 1.381, "highest_filled_state_shares": {"O": 0.94, "Si": 0.0, "Hf": 0.03, "W": 0.01, "Ce": 0.02}, "lowest_empty_state_shares": {"O": 0.04, "Si": 0.0, "Hf": 0.0, "W": 0.0, "Ce": 0.96}, "threshold_shift_V": -1.037, "largest_force_left_eV_per_angstrom": 0.761, "dopants": {"Ce": {"effective_coordination_number": 5.31, "oxygen_bond_angstrom": 2.251, "share_of_its_oxygens_on_Si": 0.29, "share_of_its_oxygens_on_Hf": 0.57}, "W": {"effective_coordination_number": 5.19, "oxygen_bond_angstrom": 1.872, "share_of_its_oxygens_on_Si": 0.04, "share_of_its_oxygens_on_Hf": 0.78}}, "Si_O_Si_bridges": 45, "oxygens_on_one_Si": 6, "O_O_bonds": 0}, "structure_from_the_learned_potentials": {"cell_angstrom": [10.5, 10.5, 30.0], "elements": "O O Si O O O O O O Si Si Si Si O O Si O Si O O O Si Si O O Si O O Si O O O O Si O Si Si O O Si O O O O O O O O Si O O O Si O O O O Si Si Si Si O Si Si O O O O O Si O O Hf O O Hf O Hf Hf O O O Hf Hf O O Hf O Hf O Hf O O O Hf O Hf O O O O O Hf O O O O O O O O O O O O O O O O Hf O O Hf Hf O O O Hf O O Hf Hf O O O Hf O O Hf Hf O Hf Hf Hf W O O O Ce Ce O O W O O O O O O O Ce O W O O O Ce O O W O O", "tags": "1100100101001000111011101110101010011110011010010110010101100001001110102121212121212111222222121111122122221112111121111112112222112222122121221111111111111111111111111111", "positions_angstrom": [[7.158, 0.362, 13.893], [4.598, 8.466, 9.871], [0.344, 5.976, 6.16], [9.718, 9.804, 5.348], [5.017, 4.706, 10.454], [4.152, 6.838, 7.846], [7.251, 0.693, 5.232], [7.658, 6.366, 13.38], [0.529, 8.757, 7.467], [7.261, 10.265, 12.422], [0.458, 9.596, 8.839], [3.5, 6.407, 6.419], [6.034, 6.249, 13.325], [6.832, 5.11, 6.71], [0.654, 3.058, 7.891], [5.507, 4.121, 6.578], [7.163, 0.179, 9.601], [9.652, 8.436, 11.35], [7.391, 5.183, 9.04], [6.113, 8.684, 7.852], [1.402, 2.5, 10.283], [6.098, 4.142, 9.38], [8.926, 5.665, 12.574], [4.323, 5.068, 5.962], [9.747, 9.001, 9.79], [1.941, 9.572, 11.469], [5.582, 4.658, 12.955], [5.189, 3.599, 8.086], [0.343, 2.083, 9.16], [5.562, 2.706, 5.706], [7.852, 8.053, 19.346], [8.28, 10.356, 7.436], [7.785, 1.217, 11.733], [6.818, 10.139, 8.119], [4.544, 0.043, 5.316], [2.07, 2.272, 11.753], [4.274, 4.469, 11.912], [5.819, 9.754, 11.864], [9.349, 6.831, 11.453], [5.759, 1.071, 5.869], [3.595, 9.379, 7.466], [5.467, 7.2, 12.098], [6.783, 2.793, 9.95], [9.48, 6.137, 7.089], [3.193, 5.514, 12.502], [8.721, 3.647, 7.44], [3.735, 7.748, 5.457], [1.774, 9.411, 9.843], [0.486, 8.895, 5.832], [9.305, 2.004, 9.703], [10.391, 5.44, 13.337], [1.92, 6.02, 6.637], [4.563, 8.34, 8.27], [8.202, 1.672, 15.76], [1.916, 9.595, 5.388], [8.402, 4.154, 12.288], [0.292, 7.362, 5.263], [4.81, 8.541, 11.477], [7.804, 1.588, 10.148], [8.717, 0.44, 5.964], [3.476, 9.358, 5.838], [0.119, 4.393, 5.681], [10.071, 3.192, 6.675], [0.431, 3.989, 13.908], [9.642, 1.796, 5.962], [0.574, 0.648, 8.463], [3.279, 8.801, 12.016], [2.105, 0.642, 11.923], [3.554, 2.974, 11.843], [8.234, 5.179, 7.577], [8.419, 9.181, 12.095], [5.866, 0.78, 7.466], [6.644, 5.913, 23.241], [0.694, 3.022, 19.9], [4.895, 7.026, 22.95], [3.455, 7.25, 19.147], [6.642, 4.54, 24.713], [4.884, 4.588, 20.625], [1.396, 3.249, 24.341], [6.746, 0.113, 20.992], [3.146, 4.54, 24.712], [10.101, 0.502, 21.032], [8.395, 8.499, 24.337], [3.108, 1.792, 19.132], [1.398, 9.754, 22.754], [3.294, 0.758, 17.238], [8.223, 4.563, 20.628], [9.857, 1.868, 17.671], [3.144, 5.913, 23.238], [3.144, 9.79, 24.713], [10.145, 0.666, 23.237], [10.145, 4.542, 24.714], [3.145, 2.099, 24.768], [6.645, 7.349, 24.766], [1.448, 9.498, 20.562], [1.396, 4.504, 22.757], [8.812, 3.556, 16.513], [10.144, 5.343, 21.11], [4.958, 2.635, 18.004], [8.547, 5.597, 19.006], [4.874, 0.881, 19.522], [8.393, 4.504, 22.758], [8.395, 3.249, 24.341], [5.05, 8.534, 19.096], [10.145, 2.101, 24.765], [3.144, 7.348, 24.764], [4.895, 1.778, 22.95], [10.145, 7.352, 24.765], [6.626, 5.701, 21.159], [3.042, 0.478, 21.058], [3.568, 5.054, 16.243], [8.393, 9.754, 22.753], [8.684, 2.586, 20.099], [10.282, 8.47, 20.766], [3.183, 8.423, 20.861], [6.352, 3.237, 20.492], [8.394, 7.028, 22.949], [1.293, 0.622, 19.161], [3.584, 7.726, 17.08], [6.71, 1.763, 19.172], [3.161, 5.85, 21.104], [1.915, 5.625, 18.75], [8.728, 0.061, 16.797], [6.644, 0.663, 23.24], [6.393, 0.463, 17.386], [3.223, 3.36, 20.416], [10.144, 9.792, 24.707], [1.396, 8.499, 24.337], [4.894, 9.751, 22.756], [1.396, 1.78, 22.95], [8.544, 9.382, 20.568], [1.513, 4.738, 20.591], [4.896, 4.502, 22.755], [6.646, 2.099, 24.766], [6.645, 9.79, 24.712], [4.895, 8.497, 24.339], [1.081, 2.983, 12.811], [8.394, 1.78, 22.949], [3.144, 0.663, 23.241], [1.327, 8.458, 16.788], [1.394, 7.029, 22.948], [4.783, 9.775, 20.66], [10.144, 5.914, 23.241], [4.896, 3.248, 24.339], [1.781, 4.714, 17.004], [6.489, 6.541, 17.313], [1.878, 8.577, 18.749], [10.496, 9.905, 16.361], [5.594, 8.329, 16.701], [2.808, 6.549, 14.464], [5.058, 2.413, 15.304], [4.679, 5.531, 18.912], [8.454, 6.978, 17.758], [0.084, 4.235, 17.216], [10.079, 7.706, 17.734], [1.346, 6.484, 16.329], [7.844, 8.678, 16.694], [9.686, 3.259, 14.617], [8.582, 0.243, 18.937], [4.844, 10.099, 15.412], [7.499, 2.638, 13.769], [8.762, 5.74, 16.477], [4.88, 1.053, 16.437], [7.158, 4.07, 15.307], [1.58, 4.322, 15.01], [0.579, 8.864, 12.054], [5.544, 4.463, 16.874], [5.262, 6.737, 14.674], [2.384, 3.188, 17.766], [10.165, 1.628, 19.439], [2.147, 8.374, 14.861], [7.38, 3.282, 17.912]]}, "structure_after_r2SCAN": {"cell_angstrom": [10.5, 10.5, 30.0], "elements": "O O Si O O O O O O Si Si Si Si O O Si O Si O O O Si Si O O Si O O Si O O O O Si O Si Si O O Si O O O O O O O O Si O O O Si O O O O Si Si Si Si O Si Si O O O O O Si O O Hf O O Hf O Hf Hf O O O Hf Hf O O Hf O Hf O Hf O O O Hf O Hf O O O O O Hf O O O O O O O O O O O O O O O O Hf O O Hf Hf O O O Hf O O Hf Hf O O O Hf O O Hf Hf O Hf Hf Hf W O O O Ce Ce O O W O O O O O O O Ce O W O O O Ce O O W O O", "tags": "1100100101001000111011101110101010011110011010010110010101100001001110102121212121212111222222121111122122221112111121111112112222112222122121221111111111111111111111111111", "positions_angstrom": [[7.53, -0.085, 14.107], [4.595, 8.638, 9.846], [0.344, 5.976, 6.16], [9.718, 9.804, 5.348], [4.974, 4.658, 10.4], [4.152, 6.838, 7.846], [7.251, 0.693, 5.232], [7.585, 6.441, 13.172], [0.529, 8.757, 7.467], [7.338, 10.152, 12.538], [0.458, 9.596, 8.839], [3.5, 6.407, 6.419], [5.967, 6.324, 13.143], [6.832, 5.11, 6.71], [0.654, 3.058, 7.891], [5.507, 4.121, 6.578], [7.151, 0.148, 9.621], [9.654, 8.406, 11.24], [7.391, 5.146, 9.044], [6.113, 8.684, 7.852], [1.424, 2.49, 10.214], [6.104, 4.102, 9.381], [8.807, 5.712, 12.333], [4.323, 5.068, 5.962], [9.723, 9.03, 9.728], [1.926, 9.554, 11.446], [5.441, 4.736, 12.874], [5.189, 3.599, 8.086], [0.315, 2.074, 9.152], [5.562, 2.706, 5.706], [7.654, 8.02, 18.964], [8.28, 10.356, 7.436], [7.685, 1.162, 11.842], [6.818, 10.139, 8.119], [4.544, 0.043, 5.316], [1.998, 2.25, 11.708], [4.143, 4.512, 11.81], [5.83, 9.741, 12.039], [9.285, 6.827, 11.212], [5.759, 1.071, 5.869], [3.595, 9.379, 7.466], [5.444, 7.184, 11.85], [6.761, 2.746, 9.995], [9.48, 6.137, 7.089], [3.072, 5.612, 12.258], [8.721, 3.647, 7.44], [3.735, 7.748, 5.457], [1.775, 9.393, 9.824], [0.486, 8.895, 5.832], [9.296, 1.946, 9.786], [10.262, 5.424, 13.051], [1.92, 6.02, 6.637], [4.563, 8.34, 8.27], [7.729, 2.002, 15.437], [1.916, 9.595, 5.388], [8.19, 4.246, 12.029], [0.292, 7.362, 5.263], [4.816, 8.607, 11.445], [7.779, 1.532, 10.227], [8.717, 0.44, 5.964], [3.476, 9.358, 5.838], [0.119, 4.393, 5.681], [10.071, 3.192, 6.675], [0.227, 3.981, 13.671], [9.642, 1.796, 5.962], [0.574, 0.648, 8.463], [3.279, 8.801, 12.001], [2.061, 0.623, 11.895], [3.451, 3.003, 11.852], [8.234, 5.179, 7.577], [8.442, 9.134, 11.99], [5.866, 0.78, 7.466], [6.459, 5.896, 22.767], [0.499, 2.976, 19.379], [4.711, 7.01, 22.476], [3.253, 7.237, 18.764], [6.458, 4.523, 24.239], [4.702, 4.522, 20.201], [1.212, 3.233, 23.867], [6.549, 0.118, 20.511], [2.961, 4.524, 24.238], [9.948, 0.491, 20.536], [8.211, 8.483, 23.863], [2.896, 1.77, 18.644], [1.213, 9.738, 22.28], [3.08, 0.847, 16.693], [8.049, 4.523, 20.128], [9.588, 1.914, 17.131], [2.959, 5.896, 22.765], [2.96, 9.773, 24.239], [9.96, 0.65, 22.763], [9.96, 4.526, 24.24], [2.961, 2.083, 24.294], [6.461, 7.333, 24.292], [1.238, 9.512, 20.102], [1.212, 4.487, 22.283], [8.591, 3.792, 16.273], [9.954, 5.286, 20.646], [4.837, 2.567, 17.481], [8.48, 5.575, 18.516], [4.655, 0.836, 19.016], [8.209, 4.488, 22.284], [8.211, 3.232, 23.867], [4.893, 8.482, 18.727], [9.961, 2.085, 24.291], [2.96, 7.332, 24.29], [4.711, 1.761, 22.477], [9.961, 7.336, 24.291], [6.453, 5.642, 20.668], [2.828, 0.483, 20.575], [3.378, 5.175, 15.785], [8.209, 9.737, 22.279], [8.512, 2.544, 19.656], [10.098, 8.467, 20.302], [2.97, 8.42, 20.443], [6.105, 3.125, 20.078], [8.21, 7.012, 22.476], [1.075, 0.607, 18.6], [3.523, 7.673, 16.687], [6.526, 1.715, 18.72], [2.984, 5.814, 20.645], [1.719, 5.703, 18.361], [8.375, 0.109, 16.031], [6.46, 0.647, 22.766], [6.192, 0.435, 16.915], [3.037, 3.316, 19.955], [9.96, 9.776, 24.233], [1.212, 8.483, 23.863], [4.71, 9.734, 22.282], [1.212, 1.764, 22.476], [8.371, 9.409, 20.092], [1.32, 4.678, 20.123], [4.711, 4.485, 22.281], [6.461, 2.083, 24.293], [6.461, 9.774, 24.238], [4.711, 8.48, 23.865], [0.874, 2.899, 12.66], [8.21, 1.764, 22.475], [2.96, 0.647, 22.767], [1.038, 8.598, 16.392], [1.21, 7.013, 22.474], [4.579, 9.774, 20.21], [9.96, 5.898, 22.767], [4.711, 3.232, 23.865], [1.61, 4.794, 16.611], [6.389, 6.542, 16.957], [1.763, 8.637, 18.282], [10.195, 9.977, 15.828], [5.452, 8.414, 16.412], [2.724, 6.773, 14.194], [4.923, 2.436, 14.75], [4.492, 5.503, 18.485], [8.305, 7.031, 17.366], [-0.059, 4.3, 16.929], [9.895, 7.851, 17.396], [1.185, 6.596, 15.929], [7.668, 8.681, 16.319], [9.42, 3.353, 14.369], [8.383, 0.243, 18.427], [4.693, 10.132, 14.964], [7.192, 2.919, 13.561], [8.73, 5.904, 16.009], [4.697, 1.121, 15.938], [6.946, 4.388, 15.072], [1.384, 4.292, 14.738], [0.575, 8.784, 11.982], [5.297, 4.594, 16.569], [5.157, 6.92, 14.41], [2.327, 3.315, 17.36], [9.937, 1.589, 18.877], [2.028, 8.6, 14.592], [7.177, 3.44, 17.661]]}, "run_times": ["melt and quench of 2 cells with the learned potential PET-MAD, 64 runs (172 atoms): 3,196 to 5,453 s each on 4 vCPUs (AMD EPYC).", "r²SCAN relaxation, 128 runs (172 atoms): 432 to 8,788 s each on 16 vCPUs (AMD EPYC, Intel Xeon).", "HSE06 single point, 4 runs (172 atoms): 599 to 1,943 s each on 16 vCPUs (AMD EPYC, Intel Xeon)."]}